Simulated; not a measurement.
{"material": "amorphous SiO₂/largely crystalline HfO₂ with an oxide layer of 75% Mo and 25% Gd", "family": "dipole layers between amorphous silica and largely crystalline hafnia", "design": {"dopant": "Mo", "codopant": "Gd", "share": 25}, "added_cations_1e14_per_cm2": {"Gd": 1.81, "Mo": 5.44}, "method": "Learned potentials made this structure. NEP89 quenched the two films, and PET-MAD relaxed them, and then, with every mass set to 25 u, melted the middle of the stack at 5000 K, held it at 3200 K for 4.5 ps, cooled it to 1400 K in 9 ps and then to 100 K, and relaxed it. r²SCAN in VASP at 420 eV (PAW, Γ point, dipole correction) then relaxed it for up to 12 steps, towards 0.12 eV/Å. Atoms tagged 0 stayed where the potentials put them, and those tagged 2 moved as one body. A threshold shift is the vacuum step of a blank, which is the same stack with a layer of HfO₂, less this stack's. The learned potential is poor for open 4f shells, so it melted Y in place of Gd, and only the DFT relaxation tells the two apart. There Gd is trivalent, with its 4f electrons held in the core, so their levels are left out of the gap. Our DFT code has no PAW file of Eu, Gd or Yb with 4f in the core, so VASP calculated these cells. The undoped ones are our DFT code's.", "check_against_measurements": "This method missed its check: for six elements, differences between mean shifts were 0.32 V off, where 0.25 was allowed and predicting no change gives 0.44. That supports a large change's direction, and not its size. The other quantities are unchecked. Measured with Gd alone, in other stacks: about −0.35 V from a cap of unknown dose, though +0.11 V without the gate's silicon overlayer (Caraveo-Frescas et al., Applied Physics Letters, 2012). No measured shift was compared for Mo.", "limits": "There is no silicon channel, gate metal or fixed charge, and the layer was put at the interface by hand. The potentials have no explicit long-range electrostatics. PET-MAD's energies favour large dipoles more than r²SCAN's do, so it probably exaggerates differences between layers. The slab's free faces can set its gap. The melt's height is fixed by an assumed volume for each oxide, which the added thickness mostly repeats.", "note": "This is one small glass. Its step scatters from glass to glass by 0.6 to 1.2 V, depending on the layer, so only the mean of many is a prediction. A state's shares are of its weight inside VASP's PAW spheres, and another division would give other shares.", "zero_of_the_shifts": "The blank only adds HfO₂ to HfO₂, which should shift nothing, yet its vacuum step lies 0.26 ± 0.05 V from that of the stack with no layer, for an unknown cause. So the zero of these shifts is unsure by about that much, and those from the blank were mostly more negative than the measured ones.", "threshold_shift_of_all_cells_V": {"mean": -0.372, "standard_error": 0.076, "cells": 127, "mean_from_the_stack_with_no_layer": -0.111}, "r2SCAN": {"vacuum_step_hafnia_less_silica_eV": -1.97, "slab_gap_eV": 2.358, "highest_filled_state_shares": {"O": 0.95, "Si": 0.0, "Hf": 0.05, "Gd": 0.0, "Mo": 0.0}, "lowest_empty_state_shares": {"O": 0.23, "Si": 0.0, "Hf": 0.05, "Gd": 0.02, "Mo": 0.7}, "threshold_shift_V": 0.618, "largest_force_left_eV_per_angstrom": 0.412, "dopants": {"Gd": {"effective_coordination_number": 6.09, "oxygen_bond_angstrom": 2.325, "share_of_its_oxygens_on_Si": 0.08, "share_of_its_oxygens_on_Hf": 0.77}, "Mo": {"effective_coordination_number": 4.22, "oxygen_bond_angstrom": 1.817, "share_of_its_oxygens_on_Si": 0.04, "share_of_its_oxygens_on_Hf": 0.46}}, "Si_O_Si_bridges": 47, "oxygens_on_one_Si": 2, "O_O_bonds": 0}, "structure_from_the_learned_potentials": {"cell_angstrom": [10.5, 10.5, 30.0], "elements": "O O O O Si O O Si O Si O Si O O O O O Si Si O O Si Si Si O Si O O O Si O O O Si Si O O O Si O Si O O Si O Si O O Si O O O O O Si O O O O O O Si O Si Si O O O Si O O Si O O Hf O O O O O Hf O Hf Hf O O O Hf Hf O Hf Hf O O Hf Hf O O O O O O O O O Hf O O Hf Hf O O O O O O O Hf O O O Hf Hf Hf O Hf Hf O O O Hf O O O Hf O O O Hf O Hf O Hf O Gd O O O O O Mo O O O O O Mo O O O O O Mo O O Mo Gd Mo O Mo O O O", "tags": "11101010110011101010101001111111010100000111000000000001100111001111000111221212221211212222211111112212122121221211212111211122221221122111212211111111111111111111111111111", "positions_angstrom": [[2.752, 6.68, 15.027], [7.892, 8.418, 9.462], [9.83, 2.268, 11.864], [5.884, 2.443, 5.358], [0.765, 1.646, 11.408], [0.564, 1.267, 5.273], [7.127, 2.022, 11.776], [8.22, 1.629, 8.158], [8.845, 5.953, 9.12], [3.7, 5.466, 10.336], [4.979, 0.571, 7.123], [3.121, 4.092, 7.54], [10.345, 9.335, 14.148], [10.48, 8.956, 9.54], [7.517, 8.778, 14.122], [8.508, 2.124, 5.118], [9.259, 9.594, 11.71], [9.2, 8.319, 5.735], [1.319, 8.269, 8.871], [8.0, 7.351, 5.129], [5.749, 0.875, 9.757], [5.835, 0.018, 8.376], [9.152, 8.552, 10.497], [1.862, 1.843, 8.635], [3.276, 1.653, 5.489], [4.237, 7.922, 8.887], [8.507, 2.115, 9.635], [3.152, 4.977, 8.889], [0.141, 5.36, 11.291], [1.207, 6.598, 11.197], [8.289, 4.327, 11.129], [1.186, 6.821, 9.57], [7.012, 6.582, 7.406], [9.14, 5.642, 10.708], [3.934, 6.487, 6.027], [2.857, 8.717, 9.297], [9.583, 1.3, 7.355], [5.411, 6.386, 5.333], [4.66, 1.943, 6.307], [0.157, 7.94, 5.086], [6.974, 6.236, 5.805], [1.031, 0.194, 12.099], [3.21, 2.026, 9.552], [8.45, 2.702, 11.132], [1.915, 0.639, 7.543], [9.534, 1.0, 5.751], [1.792, 3.168, 7.672], [2.84, 7.321, 5.168], [8.152, 7.243, 8.366], [7.395, 0.229, 7.97], [2.162, 9.77, 5.282], [4.149, 7.168, 7.469], [7.429, 4.682, 5.486], [3.195, 5.057, 6.252], [1.643, 8.293, 5.665], [4.494, 1.687, 11.875], [4.635, 6.768, 9.986], [9.048, 9.944, 5.484], [7.467, 2.858, 7.4], [0.914, 7.973, 12.048], [4.25, 4.079, 10.983], [5.887, 1.066, 11.352], [4.41, 3.12, 7.397], [1.981, 0.748, 5.898], [3.478, 2.635, 11.052], [0.726, 1.568, 9.758], [5.404, 9.016, 8.714], [2.019, 2.633, 11.767], [7.337, 3.072, 5.792], [9.196, 7.953, 7.338], [1.437, 8.235, 7.262], [0.17, 9.383, 12.591], [5.758, 8.851, 19.25], [0.46, 8.692, 21.24], [2.212, 0.565, 24.486], [0.46, 6.963, 24.911], [0.518, 8.222, 17.467], [2.216, 9.811, 22.902], [9.145, 8.802, 19.374], [5.713, 9.819, 22.899], [9.212, 0.566, 24.484], [5.713, 7.292, 23.099], [9.219, 10.15, 20.799], [5.712, 0.568, 24.483], [7.461, 5.945, 21.068], [5.729, 3.374, 19.36], [5.712, 2.042, 23.093], [6.151, 9.953, 17.492], [7.464, 8.405, 23.382], [7.463, 4.523, 24.856], [5.712, 5.818, 24.487], [0.464, 3.151, 23.384], [3.964, 4.522, 24.859], [0.468, 3.483, 21.167], [7.494, 7.428, 19.627], [2.198, 4.831, 20.749], [3.947, 5.925, 21.009], [7.436, 0.834, 20.991], [7.461, 2.456, 17.689], [6.472, 0.846, 14.362], [0.463, 4.521, 24.856], [9.213, 7.287, 23.09], [5.409, 9.413, 15.725], [7.466, 6.965, 24.909], [7.405, 8.728, 21.256], [7.464, 3.155, 23.382], [2.213, 7.284, 23.096], [8.914, 7.134, 11.322], [3.962, 8.403, 23.386], [9.255, 4.893, 20.816], [7.463, 9.773, 24.857], [0.461, 9.771, 24.853], [7.452, 3.394, 21.187], [2.213, 2.034, 23.095], [3.955, 0.751, 20.977], [3.995, 8.671, 21.187], [3.961, 6.964, 24.914], [5.702, 4.85, 20.774], [9.214, 2.037, 23.095], [7.29, 5.084, 17.336], [3.993, 3.395, 21.255], [2.212, 10.128, 20.816], [3.962, 3.154, 23.384], [3.93, 7.386, 19.515], [2.189, 6.293, 19.235], [1.991, 9.558, 17.432], [2.212, 5.814, 24.488], [5.712, 4.57, 22.901], [3.962, 1.714, 24.91], [3.964, 9.772, 24.86], [4.039, 2.208, 19.566], [7.462, 1.716, 24.908], [9.21, 9.815, 22.899], [8.978, 1.045, 19.189], [5.729, 10.12, 20.83], [9.214, 4.564, 22.898], [0.463, 1.712, 24.914], [5.694, 6.337, 19.279], [0.405, 7.461, 19.519], [5.808, 0.871, 19.116], [9.212, 5.817, 24.482], [9.205, 6.298, 19.248], [0.464, 8.4, 23.381], [2.215, 4.563, 22.903], [0.526, 2.282, 19.221], [0.511, 0.689, 20.776], [9.031, 3.514, 19.332], [4.616, 8.377, 13.727], [7.319, 7.936, 17.492], [1.041, 2.109, 14.526], [6.067, 9.613, 13.896], [0.323, 2.985, 17.073], [7.833, 10.433, 16.704], [5.385, 6.659, 15.75], [0.377, 0.228, 16.659], [2.44, 3.432, 19.252], [7.068, 6.46, 16.39], [8.489, 6.724, 15.391], [2.672, 6.003, 11.477], [8.768, 2.047, 15.254], [6.358, 3.488, 15.289], [0.468, 5.993, 21.022], [6.859, 2.001, 15.879], [2.459, 0.749, 18.773], [6.033, 10.104, 12.088], [3.788, 7.936, 15.405], [9.365, 8.88, 15.984], [10.485, 1.829, 15.802], [5.403, 1.288, 16.685], [7.606, 2.274, 19.5], [2.178, 8.782, 19.354], [2.64, 9.35, 15.506], [3.72, 8.184, 17.42]]}, "structure_after_r2SCAN": {"cell_angstrom": [10.5, 10.5, 30.0], "elements": "O O O O Si O O Si O Si O Si O O O O O Si Si O O Si Si Si O Si O O O Si O O O Si Si O O O Si O Si O O Si O Si O O Si O O O O O Si O O O O O O Si O Si Si O O O Si O O Si O O Hf O O O O O Hf O Hf Hf O O O Hf Hf O Hf Hf O O Hf Hf O O O O O O O O O Hf O O Hf Hf O O O O O O O Hf O O O Hf Hf Hf O Hf Hf O O O Hf O O O Hf O O O Hf O Hf O Hf O Gd O O O O O Mo O O O O O Mo O O O O O Mo O O Mo Gd Mo O Mo O O O", "tags": "11101010110011101010101001111111010100000111000000000001100111001111000111221212221211212222211111112212122121221211212111211122221221122111212211111111111111111111111111111", "positions_angstrom": [[3.441, 6.198, 15.248], [7.93, 8.398, 9.499], [9.853, 2.208, 11.882], [5.884, 2.443, 5.358], [0.794, 1.621, 11.389], [0.564, 1.267, 5.273], [7.148, 1.966, 11.783], [8.22, 1.629, 8.158], [8.839, 5.916, 9.084], [3.753, 5.426, 10.329], [4.979, 0.571, 7.123], [3.121, 4.092, 7.54], [10.645, 9.323, 14.184], [10.531, 8.95, 9.54], [7.732, 8.012, 13.272], [8.508, 2.124, 5.118], [9.359, 9.515, 11.759], [9.2, 8.319, 5.735], [1.358, 8.254, 8.865], [8.0, 7.351, 5.129], [5.742, 0.908, 9.732], [5.835, 0.018, 8.376], [9.228, 8.517, 10.497], [1.862, 1.843, 8.635], [3.276, 1.653, 5.489], [4.27, 7.903, 8.892], [8.52, 2.091, 9.641], [3.167, 4.96, 8.896], [0.209, 5.268, 11.209], [1.252, 6.533, 11.164], [8.33, 4.286, 11.137], [1.217, 6.798, 9.548], [7.012, 6.582, 7.406], [9.2, 5.574, 10.652], [3.934, 6.487, 6.027], [2.889, 8.69, 9.312], [9.583, 1.3, 7.355], [5.411, 6.386, 5.333], [4.66, 1.943, 6.307], [0.157, 7.94, 5.086], [6.974, 6.236, 5.805], [1.105, 0.155, 12.025], [3.214, 1.992, 9.551], [8.474, 2.658, 11.143], [1.915, 0.639, 7.543], [9.534, 1.0, 5.751], [1.792, 3.168, 7.672], [2.84, 7.321, 5.168], [8.152, 7.243, 8.366], [7.395, 0.229, 7.97], [2.162, 9.77, 5.282], [4.149, 7.168, 7.469], [7.429, 4.682, 5.486], [3.195, 5.057, 6.252], [1.643, 8.293, 5.665], [4.509, 1.634, 11.876], [4.682, 6.736, 9.978], [9.048, 9.944, 5.484], [7.467, 2.858, 7.4], [1.0, 7.91, 12.033], [4.299, 4.03, 10.966], [5.901, 1.034, 11.324], [4.41, 3.12, 7.397], [1.981, 0.748, 5.898], [3.503, 2.597, 11.046], [0.72, 1.574, 9.746], [5.426, 9.011, 8.728], [2.037, 2.628, 11.747], [7.337, 3.072, 5.792], [9.196, 7.953, 7.338], [1.437, 8.235, 7.262], [0.305, 9.332, 12.582], [6.613, 8.405, 19.172], [1.224, 8.384, 21.072], [3.018, 0.305, 24.316], [1.265, 6.703, 24.74], [1.378, 7.856, 17.397], [3.021, 9.552, 22.732], [9.943, 8.488, 19.157], [6.518, 9.559, 22.728], [10.017, 0.306, 24.314], [6.518, 7.032, 22.929], [9.982, 9.835, 20.598], [6.518, 0.309, 24.313], [8.266, 5.646, 20.924], [6.577, 2.863, 19.318], [6.518, 1.782, 22.923], [6.622, 9.439, 17.322], [8.269, 8.146, 23.212], [8.268, 4.263, 24.685], [6.518, 5.558, 24.317], [1.269, 2.891, 23.214], [4.769, 4.262, 24.689], [1.251, 3.181, 20.983], [8.298, 7.092, 19.507], [3.032, 4.508, 20.585], [4.779, 5.615, 20.876], [8.103, 0.538, 20.608], [8.102, 1.948, 17.531], [7.439, 0.168, 14.127], [1.268, 4.261, 24.685], [10.018, 7.027, 22.919], [6.18, 8.876, 15.402], [8.271, 6.706, 24.739], [8.251, 8.464, 21.101], [8.269, 2.895, 23.211], [3.018, 7.024, 22.926], [9.053, 7.071, 11.268], [4.767, 8.143, 23.216], [10.071, 4.58, 20.658], [8.268, 9.513, 24.687], [1.266, 9.511, 24.683], [8.34, 3.128, 21.038], [3.018, 1.774, 22.924], [4.701, 0.46, 20.948], [4.81, 8.37, 21.04], [4.766, 6.704, 24.744], [6.527, 4.484, 20.627], [10.019, 1.777, 22.925], [8.135, 4.595, 16.832], [4.795, 3.121, 21.11], [2.982, 9.826, 20.684], [4.767, 2.895, 23.214], [4.775, 7.037, 19.416], [3.04, 5.965, 19.083], [2.809, 9.225, 17.373], [3.018, 5.555, 24.318], [6.517, 4.31, 22.73], [4.767, 1.454, 24.74], [4.769, 9.512, 24.689], [4.796, 1.814, 19.464], [8.267, 1.456, 24.738], [10.016, 9.555, 22.729], [9.849, 0.758, 19.046], [6.455, 9.782, 20.643], [10.019, 4.304, 22.728], [1.268, 1.452, 24.743], [6.51, 5.899, 19.11], [1.236, 7.124, 19.396], [6.105, 0.284, 18.829], [10.018, 5.557, 24.312], [10.022, 5.982, 19.109], [1.269, 8.14, 23.211], [3.02, 4.303, 22.733], [1.361, 1.941, 19.015], [1.287, 0.36, 20.643], [9.807, 3.277, 19.062], [4.963, 7.914, 13.506], [8.052, 7.445, 17.374], [1.871, 1.59, 14.388], [6.518, 9.126, 13.537], [1.106, 2.649, 16.831], [8.383, 9.959, 16.683], [6.092, 6.263, 15.557], [1.201, -0.103, 16.722], [3.273, 3.109, 19.1], [7.815, 6.101, 16.133], [9.189, 6.588, 15.144], [2.719, 5.954, 11.467], [9.544, 1.552, 15.216], [7.111, 2.818, 14.924], [1.301, 5.668, 20.857], [7.595, 1.352, 15.587], [3.218, 0.411, 18.707], [6.086, 10.028, 11.948], [4.482, 7.519, 15.254], [10.065, 8.559, 16.156], [11.287, 1.384, 15.665], [6.08, 0.741, 16.355], [8.473, 2.026, 19.25], [3.013, 8.427, 19.262], [3.342, 8.939, 15.454], [4.701, 8.043, 17.343]]}, "run_times": ["melt and quench of 2 cells with the learned potential PET-MAD, 64 runs (173 atoms): 2,677 to 6,083 s each on 4 vCPUs (AMD EPYC, Intel Xeon).", "r²SCAN relaxation in VASP, 128 runs (173 atoms): 1,698 to 10,120 s each on 16 vCPUs (AMD EPYC, Intel Xeon).", "HSE06 single point in VASP, 4 runs (173 atoms): 1,449 to 2,208 s each on 16 vCPUs (AMD EPYC, Intel Xeon)."]}